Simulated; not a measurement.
{"formula": "WSe2", "space_group": "P6_3/mmc", "property": "relaxed structure and ground state", "method": {"name": "vdW-DF3-opt2", "program": "VASP 6.6.1", "in_general": "The crystal is relaxed with density functional theory in VASP, a plane-wave PAW code, using vdW-DF3-opt2, a nonlocal van der Waals functional, with spin. DFT starts from a learned potential's guess (PET-MAD or PET-OMat) where that lies near the starting structure, and from the starting structure too where the guess goes far. A few collinear magnetic orders are tried wherever a moment survives, and the relaxation keeps the starting symmetry unless such an order lowers it. All this is at 0 K, for perfectly ordered crystals, without zero-point energy, spin–orbit coupling or a Hubbard U. VASP gives the energies, forces and stresses, and our own optimiser moves the atoms and the cell, with the stress corrected for the finite cutoff."}, "structure": {"cell": {"a": 3.296, "c": 13.033}, "sites": [["W", "2c", "1/3", "2/3", 0.25], ["Se", "4f", "1/3", "2/3", 0.6207]], "relaxed_in": "vdW-DF3-opt2", "starting_structure": "a measured one from the Crystallography Open Database", "before_relaxation": {"space_group": "P6_3/mmc", "cell": {"a": 3.282, "c": 12.96}, "sites": [["W", "2c", "1/3", "2/3", 0.25], ["Se", "4f", "1/3", "2/3", 0.6211]]}}, "values": {"volume_Å3_per_atom": 20.44, "density_g_per_cm3": 9.26, "formation_energy_eV_per_atom": -0.556, "band_gap_eV": 0.91, "least_direct_gap_eV": 1.52, "magnetic_order": "none"}, "measured": ["Measured at an unlisted temperature: a = 3.282 Å and c = 12.960 Å (Schutte et al., Journal of Solid State Chemistry, 1987; COD 9012193). The relaxed volume is 1.4% larger. In the measured cell, the relaxed fractional coordinates put every atom within 0.01 Å of its measured place."], "notes_on_the_results": {"notes": ["Relaxed WSe₂: space group P6_3/mmc, 6 atoms in the primitive cell, 20.44 Å³ per atom, 9.26 g/cm³", "Neighbours: W has 6 Se at 2.54 Å and 6 W at 3.30 Å [WSe₆ trigonal prism]. Se has 3 W at 2.54 Å.", "The strongest bonds, judged by their lengths, form layers, and the shortest contact between those is Se–Se at 3.68 Å.", "Formation energy: −0.556 eV per atom, from bcc W (space group Im-3m) and trigonal Se (space group P3_121).", "Magnetism: no moments survive from a start with parallel spins.", "Band gap (vdW-DF3-opt2): 0.91 eV, indirect, from Γ to a point near k = (0.18, 0.18, 0). The least direct gap is 1.52 eV, at K. Here k is in the reciprocal axes of the conventional cell."]}, "run_times": {"this_calculation": ["VASP, vdW-DF3-opt2 single point (6 atoms, 72 k-points, spin-polarised, light settings): 26 s on 16 vCPUs (AMD EPYC).", "The learned potential PET-OMat, finite-difference Hessian to precondition DFT's relaxation, 3 runs (6 atoms): 8 to 10 s each on 4 vCPUs (AMD EPYC), summing to 27 s.", "VASP, vdW-DF3-opt2 relaxation, 3 runs (6 atoms): from 45 s (98 k-points, 3 steps) to 2.0 min (72 k-points, 7 steps) on 16 vCPUs (AMD EPYC), summing to 3.7 min.", "VASP, vdW-DF3-opt2 single point with band energies (6 atoms, 98 k-points, bands at 113 k-points): 38 s on 16 vCPUs (AMD EPYC).", "Together these used 78 vCPU-minutes."]}}